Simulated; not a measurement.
{"formula": "YB12", "space_group": "Fm-3m", "property": "dilute substitutional solute", "of": {"solute": "O", "on_the_site_of": "B"}, "method": {"name": "r²SCAN supercell, relaxed in a fixed cell and corrected for its strain", "program": "dft", "known_error": "In pure non-magnetic metals, plain r²SCAN missed 22 measured heats of solution by 0.13 eV on average and up to 0.5, 32 changes of volume by 0.6 Å³ and up to 3.8, with transition metals' the worst, and 18 bindings with a vacancy by 0.07 eV and up to 0.2, and all three heats at saturation were 0.3 to 0.7 eV too high; no compound was checked."}, "notes": ["One atom of O took the place of one of B in a supercell of 104 atoms that repeats every 10.6 Å, and the atoms were relaxed in the fixed cell.", "Only the kinds of vacancy beside the solute were calculated, and the host's commonest may be another."], "values": {"replaces": "B", "heat_of_solution_from_its_element_eV": 0.61, "chemical_potential_of_the_replaced_atom_for_that_heat_from_its_element_eV": -0.02, "heat_of_solution_at_saturation_eV": 5.78, "change_of_volume_Å3_per_solute_atom": 1.0, "strongest_binding_with_a_neighbouring_vacancy_eV": 2.46, "that_vacancy_is_of": "B"}, "structure": {"cell": {"a": 7.491}, "sites": [["Y", "4a", 0, 0, 0], ["B", "48i", 0.5, 0.1689, 0.1689]], "relaxed_in": "r²SCAN", "starting_structure": "a measured one from the Crystallography Open Database"}, "ground_state": {"method": "r²SCAN", "program": "dft", "energy_above_hull_meV_per_atom": 0, "magnetic_order": "none"}, "notes_on_the_results": {"notes": ["Its heat of solution on B is 0.61 eV, counted from O₂ molecules. That is for the growth of the host that favours the solute most, with a chemical potential, counted from the element at 0 K, of −0.02 eV for B, in equilibrium with solid YB₄ from the Materials Project. At saturation the heat on B is 5.78 eV, with chemical potentials, counted from the elements at 0 K, of −5.16 eV for O and −0.02 eV for B, in equilibrium with solid YB₄ from the Materials Project and solid B₆O from the Materials Project. The higher the heat at saturation, the less dissolves there. The other elements' sites weren't calculated, and may be cheaper.", "Relaxing moves the nearest atoms: 5 B by between 0.16 Å inwards and 0.24 Å outwards. The O ends 0.60 Å off the site, and as nearest neighbours has 3 B at 1.48 to 1.63 Å. By the cell's stress and the host's bulk modulus, each atom of O would swell the crystal by 1.0 Å³, or 12% of a mean atom's volume. This state has no moments, and no run started with one on the solute.", "Its binding energy with a vacancy of B at 1.72 Å is 2.46 eV, so they attract. There the O, which is on B, moves 0.09 Å away from the empty site. With other neighbours it is 2.07 eV for B at 1.79 Å. Each is counted from the solute and the vacancy in cells of their own, with every cell corrected for its strain.", "No site between the atoms was calculated. Each cell was relaxed again after the O, or a lone vacancy's neighbour, had been pushed 0.3 Å off its place, so that no symmetry could hold it. That lowered the cell's energy by 0.58 eV for the lone O on B and 0.27 eV for the pair with a vacancy of B at 1.72 Å, and the results above are for those forms. A lower form may still have been missed. Zero-point motion and the entropy of vibrations are left out."]}, "run_times": {"this_property": ["Choice of a supercell: 2 s on 16 vCPUs (Intel Xeon).", "r²SCAN single point, 3 runs (13 atoms, 12×12×12 k-mesh): 9 s each on 4 vCPUs (AMD EPYC), summing to 27 s.", "r²SCAN single point, 6 runs (6×6×6 k-mesh): from 91 s to 4.4 min (both of those: 104 atoms) on 16 vCPUs (AMD EPYC), summing to 17 min.", "r²SCAN relaxation in a fixed cell, 14 runs (3×3×3 k-mesh): from 24 s (104 atoms, 4 steps) to 83 s (104 atoms, 10 steps) on 16 vCPUs (AMD EPYC), summing to 11 min.", "Together these used 7.6 vCPU-hours.", "Its runs, timed or not, include those on the perfect crystal, but not any shared ones behind its elements' energies and its competing phases."]}}